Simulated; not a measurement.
{"formula": "MnSb4Se7", "space_group": "Cm", "property": "Mössbauer parameters", "of": {"nucleus": "121Sb"}, "method": {"name": "r²SCAN+rVV10", "program": "dft", "known_error": "In our tests its isomer shifts missed 16 measured ones by 0.5 mm/s on average, and its quadrupole couplings missed 83 measured ones of various elements, three of them Sb's, by 10% in the median."}, "notes": ["The parameters are for atoms at rest. Velocities are for the γ ray of 37.13 keV. The coupling is eQVzz, for the ground level's tabulated quadrupole moment Q of −543 mb (Stone, IAEA, INDC(NDS)-0833, 2021). A site's number counts its element's sites in the structure's order.", "The hyperfine field rests on the calculated magnetic order, leaves out its orbital and dipolar parts, and isn't given as a value. At Sb in Pd₂MnSb it was 15% too large (Phys. Rev. C 13, OSTI 7362589).", "The isomer shift is against InSb, from the density at the nucleus by a straight line that is fitted to the measured shifts of 16 sites. In our tests that line put InSb itself at +0.47 mm/s, and not at zero. How well it ranks similar crystals hasn't been tested.", "Spin–orbit coupling is left out, which can move the gradients at and beside Sb. In our tests it moved some heavy elements' by next to nothing, and Bi's in Bi₂Se₃ by over half.", "The gradients are those of the magnetic state, whose order, uneven filling of the orbitals or slight distortion can give a site a gradient or an asymmetry that the structure's symmetry forbids.", "The remaining notes are on the crystal's structure and ground state.", "A non-collinear magnetic order, of which none was calculated, may be lower.", "Without a U, the gap in r²SCAN+rVV10 of a compound with moments on an open d shell can be several times too narrow.", "With spin–orbit coupling a gap in r²SCAN+rVV10 is usually too narrow, so it needn't be nearer the real one than the gap without.", "r²SCAN+rVV10 can choose the wrong magnetic order, or give one to a crystal that really has none."], "caution": "The crystal's structure or ground state is in some doubt; see the notes after the results.", "structure": {"cell": {"a": 13.279, "b": 4.002, "c": 12.517, "beta": 103.85}, "sites": [["Mn", "2a", 0, 0, 0], ["Sb", "2a", 0.1147, 0, 0.4419], ["Sb", "2a", 0.2627, 0, 0.8632], ["Sb", "2a", 0.4195, 0, 0.5733], ["Sb", "2a", 0.7468, 0, 0.1614], ["Se", "2a", 0.0771, 0, 0.6413], ["Se", "2a", 0.1196, 0, 0.1985], ["Se", "2a", 0.3836, 0, 0.0632], ["Se", "2a", 0.4634, 0, 0.3776], ["Se", "2a", 0.6294, 0, 0.9592], ["Se", "2a", 0.7768, 0, 0.4673], ["Se", "2a", 0.8795, 0, 0.803]], "relaxed_in": "r²SCAN+rVV10", "starting_structure": "a calculated one from the Alexandria database"}, "values": {"sites": {"Sb1": {"isomer_shift_mm_per_s": -7.06, "quadrupole_coupling_mm_per_s": 2.57, "Vzz_1e21_V_per_m2": -5.85, "asymmetry": 0.06, "Vzz_axis": "at 21° to its shortest bond (to Se)", "contact_hyperfine_field_T": null}, "Sb2": {"isomer_shift_mm_per_s": -6.55, "quadrupole_coupling_mm_per_s": 5.04, "Vzz_1e21_V_per_m2": -11.5, "asymmetry": 0.05, "Vzz_axis": "at 28° to its shortest bond (to Se)", "contact_hyperfine_field_T": null}, "Sb3": {"isomer_shift_mm_per_s": -6.2, "quadrupole_coupling_mm_per_s": 3.16, "Vzz_1e21_V_per_m2": -7.2, "asymmetry": 0.02, "Vzz_axis": "towards a neighbouring Se", "contact_hyperfine_field_T": null}, "Sb4": {"isomer_shift_mm_per_s": -5.95, "quadrupole_coupling_mm_per_s": 6.99, "Vzz_1e21_V_per_m2": -16.0, "asymmetry": 0.15, "Vzz_axis": "at 29° to its shortest bond (to Se)", "contact_hyperfine_field_T": null}}, "mean_isomer_shift_mm_per_s": -6.44}, "ground_state": {"method": "r²SCAN+rVV10", "program": "dft", "energy_above_hull_meV_per_atom": 21, "magnetic_order": "antiferromagnetic"}, "notes_on_the_results": {"notes": ["At Sb1 the calculation gives a contact hyperfine field of size 2.2 T.", "At Sb2 the calculation gives a contact hyperfine field of size 9.6 T.", "At Sb3 the calculation gives a contact hyperfine field of size 0.7 T.", "At Sb4 the calculation gives a contact hyperfine field of size 11.4 T.", "By Löwdin's projections, Sb2's valence shell holds 1.90 s and 2.47 p electrons, of which the p orbital along the axis of Vzz holds 0.88 electrons, and the two across it 0.79 each on average; Sb3's valence shell holds 1.90 s and 2.48 p electrons, of which the p orbital along the axis of Vzz holds 0.85 electrons, and the two across it 0.81 each on average; Sb4's valence shell holds 1.89 s and 2.47 p electrons, of which the p orbital along the axis of Vzz holds 0.91 electrons, and the two across it 0.78 each on average. These counts move charge from anions to cations, so they compare only between sites with like neighbours, and to about 0.03 electron. In our tests an imbalance of under 0.2 electron followed the gradient poorly. In a few test crystals an s electron was worth about −19 mm/s of shift, and a p electron +1.", "The remaining notes are on the crystal's structure and ground state.", "The ground state's band edges weren't searched for again with spin–orbit coupling, so its gap with that may be too wide."]}, "run_times": {"this_property": ["r²SCAN+rVV10 single point with electric field gradients (24 atoms, 60 k-points, spin-polarised): 89 s on 16 vCPUs (AMD EPYC).", "r²SCAN+rVV10 single point (24 atoms, 60 k-points, spin-polarised): 2.2 min on 16 vCPUs (AMD EPYC).", "Together these used 59 vCPU-minutes."]}}